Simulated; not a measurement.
{"formula": "Ca2FeTa2O8", "space_group": "C2/c", "property": "band gap", "method": {"name": "HSE06, without phonons or spin–orbit coupling, but for the values that name the coupling", "program": "dft", "known_error": "In our tests on 44 magnetic insulators of 3d metals, HSE06 missed the measured gap, mostly an edge of absorption, by 0.7 eV on average, and was usually too wide."}, "notes": ["The least direct gap is taken within one spin.", "HSE06's band edges were sought on its k-mesh, at points where the ground state's bands lie at or near their edges, and where its own levels pointed to a narrower gap. So a place that symmetry doesn't fix is usually taken from those bands, and is only rough.", "Excitations within a partly filled d shell can absorb light far below this gap.", "That is with the moments along c, and is only an estimate, since a magnet's band edges may be other states in the two methods.", "Coordinates of k are in the reciprocal axes of the conventional cell.", "The remaining notes are on the crystal's structure and ground state.", "r²SCAN+U can choose the wrong magnetic order, or give one to a crystal that really has none."], "caution": "The crystal's structure or ground state is in some doubt; see the notes after the results.", "structure": {"cell": {"a": 18.785, "b": 6.399, "c": 5.393, "beta": 92.19}, "sites": [["Ca", "8f", 0.2086, 0.1717, 0.2443], ["Fe", "4e", 0, 0.1407, 0.25], ["Ta", "8f", 0.1126, 0.3538, 0.7467], ["O", "8f", 0.0576, 0.1523, 0.5754], ["O", "8f", 0.0707, 0.3801, 0.0783], ["O", "8f", 0.1827, 0.439, 0.4894], ["O", "8f", 0.1852, 0.1565, 0.8376]], "relaxed_in": "r²SCAN+U (U = 2.5 eV on Fe)", "starting_structure": "a calculated one from the Materials Project"}, "values": {"band_gap_eV": 3.38, "gap_type": "indirect", "valence_top_at": "Γ", "conduction_bottom_at": "near k = (0.09, 0, −0.43)", "least_direct_gap_eV": 3.42, "least_direct_gap_at": "Γ", "band_gap_with_spin_orbit_eV": 3.36, "sizes_of_the_largest_moments_within_atomic_spheres_μB": {"Fe": 3.43}}, "ground_state": {"method": "r²SCAN+U", "program": "dft", "energy_above_hull_meV_per_atom": 95, "band_gap_eV": 2.81, "band_gap_with_spin_orbit_eV": 2.8, "magnetic_order": "ferromagnetic", "kind_of_order_is_decided_in_this_method": false}, "notes_on_the_results": {"notes": ["Both edges belong to the minority spin.", "The gap with spin–orbit coupling is HSE06's, less the 0.02 eV that the coupling takes from the gap in r²SCAN+U on this structure.", "The remaining notes are on the crystal's structure and ground state.", "The lowest calculated mixture of competing phases rests on the fitted energy of Fe, with which that metal's compounds are usually off by 0.1 eV for each of its atoms, and seldom by over 0.3. Alloys and other metal-rich compounds of Fe are left out in r²SCAN+U, and one of them might lower the mixture.", "The magnetic order is undecided, since the lowest states are too close to rank with confidence.", "The gap depends on the order: in r²SCAN+U and on the same k-points, another state, with opposed spins and no net moment, has a gap that is 0.10 eV wider."]}, "run_times": {"this_property": ["HSE06 single point with band energies (26 atoms, 24 k-points, bands at 3 k-points, spin-polarised): 92 s on 16 vCPUs (AMD EPYC)."]}}